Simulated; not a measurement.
{"formula": "HfCuSi2", "space_group": "P4/nmm", "property": "vacancy", "of": {"defect": "Hf vacancy", "charge": 0}, "method": {"name": "r²SCAN supercell, relaxed in a fixed cell", "program": "dft", "known_error": "In 25 pure metals the vacancy's energy was 0.3 eV from the measured one on average and up to 1.1 eV off; no alloy or metallic compound was checked, and of magnetic compounds only two oxides, whose O vacancies were 0.3 and 0.9 eV too high."}, "notes": ["It is in a supercell of 64 atoms that repeats every 10.4 Å.", "In the compound the chemical potential of Hf is at most its element's, and wherever it is lower, the vacancy costs less by as much.", "The values leave out spin–orbit coupling."], "values": {"formation_energy_with_its_atom_put_in_its_element_eV": 4.49, "the_same_with_no_atom_moved_eV": 4.76, "element_as": "hcp Hf (space group P6_3/mmc)", "change_of_net_moment_muB": 0.0}, "structure": {"origin_choice": 2, "cell": {"a": 3.661, "c": 8.991}, "sites": [["Hf", "2c", 0.25, 0.25, 0.2662], ["Cu", "2a", 0.75, 0.25, 0], ["Si", "2b", 0.75, 0.25, 0.5], ["Si", "2c", 0.25, 0.25, 0.8299]], "relaxed_in": "r²SCAN", "starting_structure": "a calculated one from the Materials Project"}, "ground_state": {"method": "r²SCAN", "program": "dft", "energy_above_hull_meV_per_atom": 8, "magnetic_order": "none"}, "notes_on_the_results": {"notes": ["Relaxing moves the nearest atoms: 8 Si by 0.09 Å inwards on average; 4 Cu by 0.02 Å inwards.", "A learned potential (PET-OMat) gave DFT its first guess, and found no other low minimum by pushing the atoms around this vacancy."]}, "run_times": {"this_property": ["The learned potential PET-OMat, relaxations of a supercell with a vacancy (63 atoms, 1 defect position): 35 s on 16 vCPUs (Intel Xeon).", "r²SCAN relaxation in a fixed cell, 2 runs (16 k-points): 74 s (63 atoms, 4 steps) and 83 s (64 atoms, 5 steps) on 4 vCPUs (Intel Xeon 6975P-C).", "r²SCAN single point, 6 runs: from 6 s (8 atoms, 128 k-points) to 7.2 min (63 atoms, 144 k-points) on 4 vCPUs, summing to 13 min.", "Together these used 71 vCPU-minutes.", "Its runs, timed or not, include those on the perfect crystal, but not any shared ones behind its element's energy."]}}